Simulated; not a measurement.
{"formula": "Sr4CaAu5", "space_group": "P4/mmm", "property": "plasma frequency and Fermi velocity", "method": {"name": "r²SCAN", "program": "The DFT code and BoltzTraP2 26.3.1", "known_error": "In our tests on 28 metals, its plasma frequencies missed the measured ones by 13% in the median and were mostly too high, most of all in the magnets Fe and FeSn, at 1.7 and 2.6 times the measured."}, "notes": ["BoltzTraP2 interpolated the bands from 9575 irreducible k-points. The sums over the Fermi surface are at 300 K, without spin–orbit coupling. The plasma frequency is Drude's, unscreened. All electrons are taken to have one mean free path λ, which isn't calculated. Correlations that make electrons heavier are left out."], "values": {"plasma_frequency_eV": 5.62, "rms_fermi_velocity_1e5_m_per_s": 6.93, "resistivity_times_mean_free_path_1e-16_ohm_m2": 11.8, "lowest_plasma_frequency_eV": 5.59, "highest_plasma_frequency_eV": 5.63, "resistivity_times_mean_free_path_along_best_axis_1e-16_ohm_m2": 11.4, "resistivity_times_mean_free_path_along_worst_axis_1e-16_ohm_m2": 12.7}, "structure": {"cell": {"a": 3.777, "c": 18.746}, "sites": [["Sr", "2g", 0, 0, 0.1935], ["Sr", "2g", 0, 0, 0.3979], ["Ca", "1a", 0, 0, 0], ["Au", "1d", 0.5, 0.5, 0.5], ["Au", "2h", 0.5, 0.5, 0.0864], ["Au", "2h", 0.5, 0.5, 0.2961]], "relaxed_in": "r²SCAN", "starting_structure": "a calculated one from the Alexandria database"}, "ground_state": {"method": "r²SCAN", "program": "dft", "energy_above_hull_meV_per_atom": 57, "magnetic_order": "none"}, "notes_on_the_results": {"notes": ["The plasma frequency is 5.63 eV in the ab plane and 5.59 along c, with a root mean square of 5.62. On their own k-mesh, these sums have 0.67 states per eV and atom at the Fermi level.", "The resistivity times λ is 11.4 × 10⁻¹⁶ Ω m² in the ab plane and 12.7 along c, with a harmonic mean of 11.8."]}, "run_times": {"this_property": ["r²SCAN single point with band energies (10 atoms, 256 k-points, bands at 44 k-points): 47 s on 4 vCPUs (Intel Xeon).", "r²SCAN single point with band energies, 25 runs (10 atoms, 256 k-points): from 12 s (bands at 320 k-points) to 66 s (bands at 958 k-points) on 16 vCPUs, summing to 14 min.", "BoltzTraP2, band interpolation and Boltzmann transport, 5 runs (10 atoms, 9 bands): from 8 s (220 irreducible k-points) to 21 s (1,296 irreducible k-points) on 4 vCPUs (AMD EPYC), summing to 60 s.", "BoltzTraP2, band interpolation and Boltzmann transport, 2 runs (10 atoms, 9 bands): 87 s (3,575 irreducible k-points) and 9.4 min (9,575 irreducible k-points) on 32 vCPUs.", "Together these used 9.5 vCPU-hours."]}}